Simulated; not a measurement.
{"formula": "V2NiGa", "space_group": "Immm", "property": "orbital make-up of the electronic states", "method": {"name": "r²SCAN, with Löwdin's projections of the states", "program": "our DFT code", "known_error": "In our tests on 61 crystals, our DFT code and VASP agreed within 0.05 eV on a centre and 1 point on a share nine times in ten, but another choice of orbitals often changes a share by 10 to 60% of itself, and typically moves a centre by 0.1 eV, or by 0.3 for an early metal's d and 0.7 for a metal's p."}, "notes": ["Our DFT code projects the states on free atoms' orbitals, made orthogonal by Löwdin's method, and our own script averages over energy, so counts and shares are approximate.", "A shell's centre is the mean energy of the middle 80% of its filled states, over all its element's atoms, and its marks are the means around their 10% and 90% points. Its count includes its share of the bonds, so a formally empty shell has one too.", "Energies are from the Fermi level, and states are counted down to −12 eV, or −17 for V 3d, Ga 4s and Ga 4p. A shell may have gaps between its marks, so its centre is a mean and needn't be a level. Weight in a distant band can pull a mark far out, and the centre too.", "Densities of states are of both spins, and are converged to about 5%, except beside narrow peaks and in dips. Those at the Fermi level are averaged over about 0.1 eV, so beside a steep edge they take in its tail.", "The rest of the states lies in shells that aren't named, such as most elements' outer s, or in no orbital, as between the atoms. Most metals' empty p shells aren't projected on, so their neighbours' counts and shares take in part of that weight.", "The remaining notes are on the crystal's structure and ground state.", "r²SCAN can give a metal moments that are too large, or that the real one lacks, and can choose the wrong order."], "values": {"filled_shells": {"V 3d": {"electrons_per_atom": 4.0, "centre_eV": -1.57, "lower_mark_eV": -3.7, "upper_mark_eV": -0.4}, "Ni 3d": {"electrons_per_atom": 8.8, "centre_eV": -2.16, "lower_mark_eV": -3.3, "upper_mark_eV": -0.8}, "Ga 4s": {"electrons_per_atom": 1.2, "centre_eV": -7.28, "lower_mark_eV": -9.1, "upper_mark_eV": -3.4}, "Ga 4p": {"electrons_per_atom": 2.7, "centre_eV": -3.29, "lower_mark_eV": -6.1, "upper_mark_eV": -0.9}}, "states_at_the_fermi_level_per_eV_per_atom": 0.67, "mean_states_per_eV_per_atom_in_ranges_from_the_fermi_level": {"−1.5 to 0 eV": 1.26, "−0.3 to 0 eV": 0.78, "0 to 0.3 eV": 0.7, "0 to 1.5 eV": 0.52}, "shares_at_the_fermi_level_percent": {"V 3d": 62, "Ni 3d": 20, "Ga 4p": 9, "Ga 4s": 1, "the rest": 7}, "states_at_the_fermi_level_per_eV_per_atom_of_its_element": {"V 3d": 0.83, "Ni 3d": 0.54, "Ga 4s": 0.036, "Ga 4p": 0.25}}, "structure": {"cell": {"a": 3.273, "b": 3.802, "c": 8.237}, "sites": [["V", "4i", 0, 0, 0.2457], ["Ni", "2b", 0, 0.5, 0.5], ["Ga", "2d", 0.5, 0, 0.5]], "relaxed_in": "r²SCAN", "starting_structure": "a calculated one from the Alexandria database"}, "ground_state": {"method": "r²SCAN", "program": "our DFT code", "energy_above_hull_meV_per_atom": 1, "magnetic_order": "antiferromagnetic"}, "notes_on_the_results": {"notes": ["Within 1.5 eV of the Fermi level the density of states, per eV and atom and averaged over about 0.1 eV, is highest (1.66) at −1.30 eV. Within 1.5 eV of the Fermi level it is lowest (0.33) at +0.70 eV."]}, "run_times": {"this_property": ["Our DFT code, r²SCAN single point with density of states (8 atoms, 495 k-points, 2,720-point k-mesh for the density of states, spin-polarised): 65 s on 16 vCPUs (AMD EPYC)."]}}